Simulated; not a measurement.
{"formula": "La3CuGeSe7", "space_group": "P6_3", "property": "relaxed structure and ground state", "method": {"name": "r²SCAN+rVV10", "program": "dft", "in_general": "The crystal is relaxed with density functional theory in a plane-wave PAW code, using r²SCAN+rVV10, with spin. That is r²SCAN, a meta-GGA functional, with the nonlocal rVV10 term for dispersion forces. DFT starts from a learned potential's guess (PET-MAD or PET-OMat) where that lies near the starting structure, and from the starting structure too where the guess goes far. A few collinear magnetic orders are tried wherever a moment survives, and the relaxation keeps the starting symmetry unless such an order lowers it. All this is at 0 K, for perfectly ordered crystals, without zero-point energy, spin–orbit coupling or a Hubbard U."}, "structure": {"cell": {"a": 10.718, "c": 6.154}, "sites": [["La", "6c", 0.1306, 0.3562, 0], ["Cu", "2a", 0, 0, 0.0274], ["Ge", "2b", "1/3", "2/3", 0.4147], ["Se", "2b", "1/3", "2/3", 0.7924], ["Se", "6c", 0.0926, 0.2524, 0.5165], ["Se", "6c", 0.1006, 0.5797, 0.2644]], "relaxed_in": "r²SCAN+rVV10", "starting_structure": "a measured one from the Crystallography Open Database", "before_relaxation": {"space_group": "P6_3", "cell": {"a": 10.725, "c": 6.133}, "sites": [["La", "6c", 0.1296, 0.3563, 0], ["Cu", "2a", 0, 0, 0.0308], ["Ge", "2b", "1/3", "2/3", 0.4151], ["Se", "2b", "1/3", "2/3", 0.794], ["Se", "6c", 0.0925, 0.2543, 0.5158], ["Se", "6c", 0.1014, 0.5807, 0.2646]]}}, "values": {"volume_Å3_per_atom": 25.51, "density_g_per_cm3": 6.0, "formation_energy_eV_per_atom": -1.645, "cohesive_energy_eV_per_atom": 4.96, "band_gap_eV": 1.53, "least_direct_gap_eV": 1.57, "magnetic_order": "none"}, "measured": ["Measured at an unlisted temperature: a = 10.725 Å and c = 6.133 Å (Journal of Alloys and Compounds 335, 5, 2002; COD 1531982). The relaxed volume is 0.2% larger. In the measured cell, the relaxed fractional coordinates put every atom within 0.03 Å of its measured place."], "notes_on_the_results": {"notes": ["Relaxed La₃CuGeSe₇: space group P6_3, 24 atoms in the primitive cell, 25.51 Å³ per atom, 6.00 g/cm³", "Neighbours: La has 8 Se at 2.98 to 3.32 Å and 1 Cu at 3.35 Å. Cu has 3 Se at 2.37 Å, 2 Cu at 3.08 Å and 3 La at 3.35 Å [CuSe₃ trigonal plane]. Ge has 4 Se (1 at 2.32 and 3 at 2.37 Å) [GeSe₄ tetrahedron, angles 106 to 113°]. Se1 has 1 Ge at 2.32 Å and 3 La at 3.19 Å. Se2 has 1 Cu at 2.37 Å and 4 La (2 at 2.98, 1 at 3.13 and 1 at 3.32 Å). Se3 has 1 Ge at 2.37 Å and 3 La (1 at 3.04, 1 at 3.15 and 1 at 3.23 Å). The shortest La–Ge distance is 3.88 Å.", "Formation energy: −1.645 eV per atom, from double hcp La (space group P6_3/mmc), fcc Cu (space group Fm-3m), Ge (space group Fd-3m) and trigonal Se (space group P3_121).", "Magnetism: no moments survive from a start with parallel spins.", "Band gap (r²SCAN+rVV10): 1.53 eV, indirect, from a point near k = (0, 0, 0.14) to a point near k = (0, 0, 0.35). At their nearest, the two edges' k-points lie 0.21 Å⁻¹ apart. The least direct gap is 1.57 eV, at a point near k = (0, 0, 0.32). Here k is in the reciprocal axes of the conventional cell."]}, "run_times": {"this_calculation": ["The learned potential PET-MAD, first guess at the structure, which DFT may not use (24 atoms): 16 s on 4 vCPUs (Intel Xeon).", "r²SCAN+rVV10 single point, 2 runs (24 atoms): 61 s (36 k-points, spin-polarised) and 2.5 min (96 k-points) on 4 vCPUs.", "r²SCAN+rVV10 relaxation (24 atoms, 36 k-points, 5 steps): 2.3 min on 4 vCPUs (Intel Xeon Platinum 8488C).", "r²SCAN+rVV10 single point with band energies (24 atoms, 36 k-points, bands at 38 k-points): 29 s on 16 vCPUs (AMD EPYC).", "r²SCAN+rVV10 single point with band energies (24 atoms, 36 k-points, bands at 18 k-points): 3.0 min on 4 vCPUs (Intel Xeon Platinum 8259CL).", "Together these used 44 vCPU-minutes."]}}